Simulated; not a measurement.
{"formula": "Ba2YCu3O7", "space_group": "Pmmm", "property": "band gap", "method": {"name": "HSE06, without phonons or spin–orbit coupling", "program": "dft", "known_error": "In our tests HSE06 left no gap in two magnets that are measured to have one of about 1 eV or more."}, "notes": ["The calculation keeps the crystal's symmetry, so it could miss a gap that needs orbitals or charges to order, or atoms to pair.", "The remaining notes are on the crystal's structure and ground state.", "Without a U, r²SCAN can turn an insulating oxide or halide with moments into a metal.", "r²SCAN can give a metal moments that are too large, or that the real one lacks, and can choose the wrong order."], "caution": "Some of these results are doubtful; see the notes after them.", "values": {"band_gap_eV": 0.0, "sizes_of_the_largest_moments_within_atomic_spheres_μB": {"Cu": 0.67}}, "structure": {"cell": {"a": 3.819, "b": 3.868, "c": 11.639}, "sites": [["Ba", "2q", 0, 0, 0.318], ["Y", "1a", 0, 0, 0], ["Cu", "1h", 0.5, 0.5, 0.5], ["Cu", "2t", 0.5, 0.5, 0.1455], ["O", "1d", 0.5, 0, 0.5], ["O", "2r", 0, 0.5, 0.1221], ["O", "2s", 0.5, 0, 0.1224], ["O", "2t", 0.5, 0.5, 0.3411]], "relaxed_in": "r²SCAN", "starting_structure": "a measured one from the Crystallography Open Database"}, "ground_state": {"method": "r²SCAN", "program": "dft", "energy_above_hull_meV_per_atom": 9, "band_gap_eV": 0.0, "magnetic_order": "antiferromagnetic"}, "notes_on_the_results": {"notes": ["HSE06's state is the lower of two that were found with the d or f orbitals filled differently, by 3 meV per atom.", "HSE06's run for the gap ends with other moments than the ground state's: the net moment per formula unit goes from 0.00 to 0.32 μB."]}, "run_times": {"this_property": ["HSE06 single point with band energies, 2 runs (26 atoms, 75 k-points, bands at 7 k-points, spin-polarised): 13 to 16 min each on 32 vCPUs (AMD EPYC).", "PBEsol+U single point, 2 runs (26 atoms, 9 k-points, spin-polarised): 8 s each on 4 vCPUs (AMD EPYC).", "PBEsol+U search for the lowest filling of the orbitals (26 atoms, 9 k-points, spin-polarised, light settings): 47 s on 4 vCPUs (AMD EPYC).", "Together these used 15 vCPU-hours."]}}